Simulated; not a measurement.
{"formula": "C12H18Au2CuN6", "space_group": "P2_1", "property": "relaxed structure and formation energy", "method": {"name": "r²SCAN+rVV10", "program": "dft", "known_error": "On molecular and organic crystals with hydrogen in our tests, none with a Hubbard U, it put 14 formation energies 0.1 eV per atom below their measured enthalpies, and made volumes 5% too small, on average. Its competing phases and elements may have used any of our builds. Put on one zero, their energies agreed within 0.13 meV per atom in nine of ten, but about one magnetic run in fifty ended in another state."}, "notes": ["The values with spin–orbit coupling rest on a further run, with no atom moved and the spins started along c. All the others leave it out.", "The hull is built from a list of measured and predicted phases of these elements, in the same method. Most of those were relaxed by a learned potential and then loosely by DFT, which in a few left the potential's cell as it was.", "In our tests the cohesive energies of 22 transition metals missed by 0.4 eV per atom on average, and a compound carries its elements' errors in proportion.", "The formation energy leaves out zero-point energy, which matters with so much hydrogen, and in our tests those of compounds rich in N–H bonds lay 0.06 to 0.19 eV per atom below their measured enthalpies.", "An organic compound can lie far above the hull and still keep, since its bonds change only over high barriers.", "The groups are judged by their atoms' distances, and leave out bonds to metals.", "A label such as Au1 counts that element's sites, in the structure's order.", "Our list of phases has no other structure of this formula, so none was compared.", "Without a U, the gap in r²SCAN+rVV10 of a compound with moments on an open d shell can be several times too narrow.", "r²SCAN+rVV10 can choose the wrong magnetic order, or give one to a crystal that really has none."], "caution": "Some of these results are doubtful; see the notes after them.", "values": {"formation_energy_eV_per_atom": -0.008, "energy_above_hull_meV_per_atom": 219, "cohesive_energy_eV_per_atom": 4.5, "band_gap_eV": 1.72, "gap_is_direct": true, "least_direct_gap_eV": 1.72, "density_g_per_cm3": 2.88, "volume_Å3_per_atom": 10.42, "magnetic_order": "antiferromagnetic", "kind_of_order_is_decided_in_this_method": false, "net_moment_μB_per_formula_unit": 0.0, "formation_energy_with_spin_orbit_eV_per_atom": -0.008, "band_gap_with_spin_orbit_eV": 1.67, "covalent_groups_of_non_metals_per_formula_unit": {"C8H18N2": 1, "CN": 4}, "dimensions_of_bonding": 1, "is_polar": true, "nearest_neighbours_Å": {"N–H": 1.02, "C–H": 1.09, "C–N": 1.16, "Cu–N": 1.96, "Au–C": 1.97}, "neighbours": {"Cu": "5 N at 1.96 to 2.16 Å [CuN₅ square pyramid]", "Au1 and Au2": "2 C at 1.97 to 1.98 Å (174 to 179° apart)", "C1 and C2": "3 H at 1.09 Å and 1 N at 1.47 Å", "C3 and C4": "1 H at 1.10 Å, 1 N at 1.48 to 1.49 Å and 2 C at 1.52 Å", "C5, C7, C9 and C10": "1 N at 1.16 Å and 1 Au at 1.97 to 1.98 Å (N–C–Au 173 to 179°)", "C6, C8, C11 and C12": "2 H at 1.09 to 1.10 Å (106 to 108° apart) and 2 C at 1.52 to 1.53 Å (C–C–C 109 to 112°)", "N1 and N2": "1 H at 1.02 to 1.03 Å, 2 C at 1.47 to 1.49 Å (C–N–C 113 to 115°) and 1 Cu at 2.03 to 2.05 Å", "N3, N5 and N6": "1 C at 1.16 Å and 1 Cu at 1.96 to 2.16 Å (C–N–Cu 149 to 170°)", "N4": "1 C at 1.16 Å", "H1": "1 N at 1.03 Å, facing 1 N at 2.10 Å (N–H···N 162°)", "H2, H3, H4, H5, H6, H7, H8, H10, H11, H12, H13, H14, H15, H16, H17 and H18": "1 C at 1.09 to 1.10 Å", "H9": "1 N at 1.02 Å"}, "shortest_distances_of_other_pairs_Å": {"Au–Au": 3.13}, "lowest_mixture_of_other_formulas": [{"formula": "NH3", "space_group": "P2_13", "share_of_atoms": 0.615, "formation_energy_eV_per_atom": -0.365, "structure_is_from": "the Materials Project"}, {"formula": "C", "share_of_atoms": 0.308}, {"formula": "CuAu2", "space_group": "I4/mmm", "share_of_atoms": 0.077, "formation_energy_eV_per_atom": -0.042, "structure_is_from": "Alexandria"}], "energy_above_that_mixture_meV_per_atom": 219}, "structure": {"cell": {"a": 8.452, "b": 11.115, "c": 8.81, "beta": 100.93}, "sites": [["Cu", "2a", 0.0736, 0.0068, 0.176], ["Au", "2a", 0.4776, 0.5234, 0.1802], ["Au", "2a", 0.4989, 0.7701, 0.9696], ["C", "2a", 0.0588, 0.7319, 0.7239], ["C", "2a", 0.0489, 0.762, 0.3067], ["C", "2a", 0.1499, 0.4103, 0.641], ["C", "2a", 0.1961, 0.5402, 0.6824], ["C", "2a", 0.2472, 0.5284, 0.0845], ["C", "2a", 0.3009, 0.5909, 0.5746], ["C", "2a", 0.299, 0.017, 0.7011], ["C", "2a", 0.2954, 0.3306, 0.6358], ["C", "2a", 0.3227, 0.8489, 0.0503], ["C", "2a", 0.3229, 0.1905, 0.1055], ["C", "2a", 0.4073, 0.3847, 0.5369], ["C", "2a", 0.4519, 0.5134, 0.5868], ["N", "2a", 0.0422, 0.6039, 0.6827], ["N", "2a", 0.0514, 0.3661, 0.7524], ["N", "2a", 0.1113, 0.5295, 0.0279], ["N", "2a", 0.1745, 1.014, 0.6181], ["N", "2a", 0.222, 0.8978, 0.0988], ["N", "2a", 0.2181, 0.1396, 0.1451], ["H", "2a", 0.0295, 0.0926, 0.4241], ["H", "2a", 0.0224, 0.1924, 0.6502], ["H", "2a", 0.1324, 0.7803, 0.6551], ["H", "2a", 0.0695, 0.4111, 0.5277], ["H", "2a", 0.1017, 0.7234, 0.2146], ["H", "2a", 0.0601, 0.273, 0.2934], ["H", "2a", 0.1137, 0.7401, 0.8456], ["H", "2a", 0.1448, 0.7931, 0.3989], ["H", "2a", 0.1273, 0.3422, 0.8523], ["H", "2a", 0.234, 0.59, 0.4551], ["H", "2a", 0.2655, 0.5444, 0.8008], ["H", "2a", 0.2563, 0.2407, 0.5951], ["H", "2a", 0.3343, 0.684, 0.6056], ["H", "2a", 0.3486, 0.3835, 0.4145], ["H", "2a", 0.3628, 0.3195, 0.7548], ["H", "2a", 0.5329, 0.5523, 0.5172], ["H", "2a", 0.5172, 0.5134, 0.7066], ["H", "2a", 0.4846, 0.8289, 0.4533]], "relaxed_in": "r²SCAN+rVV10", "before_relaxation": {"source": "a measured one from the Crystallography Open Database", "space_group": "P2_1", "cell": {"a": 8.362, "b": 11.07, "c": 9.82, "beta": 101.46}, "sites": [["Cu", "2a", 0.0688, 0, 0.1606], ["Au", "2a", 0.4796, 0.5084, 0.2048], ["Au", "2a", 0.4929, 0.761, 0.973], ["C", "2a", 0.025, 0.731, 0.722], ["C", "2a", 0.026, 0.7516, 0.269], ["C", "2a", 0.1529, 0.4154, 0.6669], ["C", "2a", 0.181, 0.5452, 0.691], ["C", "2a", 0.2575, 0.5194, 0.0899], ["C", "2a", 0.259, 0.6006, 0.579], ["C", "2a", 0.304, 0.0026, 0.666], ["C", "2a", 0.308, 0.3486, 0.657], ["C", "2a", 0.31, 0.8394, 0.043], ["C", "2a", 0.321, 0.1816, 0.092], ["C", "2a", 0.396, 0.4036, 0.554], ["C", "2a", 0.419, 0.5336, 0.581], ["N", "2a", 0.0219, 0.6015, 0.7016], ["N", "2a", 0.0673, 0.366, 0.7755], ["N", "2a", 0.1308, 0.5251, 0.021], ["N", "2a", 0.1899, 0.9966, 0.5847], ["N", "2a", 0.211, 0.886, 0.0841], ["N", "2a", 0.22, 0.1285, 0.122], ["H", "2a", 0.0466, 0.0884, 0.3839], ["H", "2a", 0.0517, 0.1885, 0.7108], ["H", "2a", 0.061, 0.7717, 0.6428], ["H", "2a", 0.0764, 0.4066, 0.5752], ["H", "2a", 0.0799, 0.7234, 0.193], ["H", "2a", 0.0874, 0.2596, 0.2722], ["H", "2a", 0.1019, 0.7511, 0.8108], ["H", "2a", 0.1103, 0.7675, 0.3548], ["H", "2a", 0.1484, 0.3463, 0.8517], ["H", "2a", 0.1861, 0.591, 0.486], ["H", "2a", 0.2577, 0.5556, 0.7828], ["H", "2a", 0.2791, 0.2633, 0.6275], ["H", "2a", 0.2809, 0.6885, 0.5986], ["H", "2a", 0.3312, 0.3914, 0.4579], ["H", "2a", 0.3817, 0.3481, 0.7506], ["H", "2a", 0.4734, 0.5695, 0.5082], ["H", "2a", 0.4909, 0.5452, 0.6745], ["H", "2a", 0.4952, 0.8637, 0.4374]]}}, "measured": ["Measured at 293 K: a = 8.362 Å, b = 11.070 Å, c = 9.820 Å and β = 101.46° (Geisheimer et al., CrystEngComm, 2007; COD 7203093). The relaxed volume is 8.8% smaller. In the measured cell, the relaxed fractional coordinates put the farthest atom 0.60 Å from its measured place. One C atom's nearest N in the measured crystal lies at 1.12 Å, and in the relaxed one those two lie 1.16 Å apart. Either the calculation or the measurement may be at fault, since published coordinates are often much less sure than the cell."], "notes_on_the_results": {"notes": ["DFT reaches this structure both by itself and after a learned potential has taken the relaxation's first steps. No distortion of lower symmetry was looked for, except any that an order of spins or orbitals brings, so the crystal may be unstable against one.", "The lowest orders that were compared lie within 1 meV per magnetic atom of each other, so in this method the crystal would order only below about 10 K, if at all, unless other pairs of spins couple more strongly.", "Its volume ends 9% smaller and its cell's c ends 10% shorter than in the measured structure from which it began. The calculation leaves out thermal and zero-point expansion.", "The strongest bonds, judged by their lengths, form chains, and the shortest contact between those is N–H at 2.10 Å. Between atoms other than H it is N–N at 3.09 Å.", "The formation energy is relative to fcc Cu, fcc Au, graphite, N₂ molecules and H₂ molecules.", "The magnetic order is undecided, since the lowest states are too close to rank with confidence.", "The gap depends on the order: in r²SCAN+rVV10 and on the same k-points, another state, with a net moment of 1.0 μB per formula unit, has a gap that is 0.11 eV narrower.", "The band gap is direct, at the zone-boundary point k = (0.5, 0.5, −0.5). The valence bands are as high at a point near k = (0.29, 0.17, 0.21), to within 0.01 eV. Here k is in the reciprocal axes of the conventional cell."]}, "run_times": {"relaxation_and_ground_state": ["The learned potential PET-MAD, first guess at the structure, which DFT may not use (78 atoms): 32 s on 4 vCPUs (Intel Xeon).", "r²SCAN+rVV10 single point, 22 runs: from 12 s (78 atoms, 8 k-points, light settings) to 2.4 min (156 atoms, 20 k-points, spin-polarised, light settings) on 16 vCPUs (AMD EPYC), summing to 15 min.", "r²SCAN+rVV10 relaxation, 8 runs (spin-polarised): from 25 s (78 atoms, 8 k-points, 2 steps) to 3.5 min (156 atoms, 6 k-points, 13 steps) on 16 vCPUs (AMD EPYC), summing to 12 min.", "r²SCAN+rVV10 single point with band energies, 3 runs (78 atoms, spin-polarised): from 36 s (8 k-points, bands at 18 k-points) to 3.8 min (60 k-points, bands at 86 k-points) on 16 vCPUs (AMD EPYC), summing to 6.8 min.", "r²SCAN+rVV10+SOC single point with band energies (78 atoms, 8 k-points, bands at 18 k-points): 86 s on 16 vCPUs (AMD EPYC).", "Together these used 9.3 vCPU-hours."]}}